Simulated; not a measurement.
{"formula": "La5Sb4S", "space_group": "Immm", "property": "Bader charges", "method": {"name": "r²SCAN+rVV10, with Bader's analysis of the density", "program": "our DFT code", "known_error": "In our tests on over 100 crystals, our DFT code's and VASP's mean charges of an element differed by 0.01 e in the median, and by about 0.3 e at most, in perchlorates, where our DFT code's match a calculation with all the electrons."}, "notes": ["Sites are numbered by element in the order of the structure's list, and are given only where an element's atoms differ by 0.05 e or more.", "A Bader charge is not an oxidation state: in a salt it's usually smaller, and in an alloy it also counts how the atoms share the space.", "Our own script averages the atoms' charges, and gives any maximum of the density on a bond between two like atoms of a non-metal or metalloid to those atoms.", "Electrons between the atoms, as in an electride, count as an atom's unless the density has a maximum there.", "The values leave out spin–orbit coupling."], "structure": {"cell": {"a": 4.524, "b": 6.43, "c": 22.632}, "sites": [["La", "2a", 0, 0, 0], ["La", "4i", 0, 0, 0.2015], ["La", "4i", 0, 0, 0.4067], ["Sb", "4j", 0.5, 0, 0.0992], ["Sb", "4j", 0.5, 0, 0.3048], ["S", "2d", 0.5, 0, 0.5]], "relaxed_in": "r²SCAN+rVV10", "starting_structure": "a calculated one from the Alexandria database"}, "values": {"mean_charges_e": {"La": 1.6, "Sb": -1.63, "S": -1.47}, "charges_of_unlike_sites_e": {"La1": 1.6, "La2": 1.57, "La3": 1.63}, "mean_basin_volumes_Å3": {"La": 24.2, "Sb": 43.7, "S": 33.1}}, "ground_state": {"method": "r²SCAN+rVV10", "program": "our DFT code", "energy_above_hull_meV_per_atom": 25, "magnetic_order": "none"}, "run_times": {"this_property": ["Our DFT code, r²SCAN+rVV10 single point with Bader charges (10 atoms, 336 k-points): 24 s on 16 vCPUs (Intel Xeon)."]}}